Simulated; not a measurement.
{"formula": "Cs2NaAmI6", "space_group": "Fm-3m", "property": "band gap", "method": {"name": "HSE06, without phonons or spin–orbit coupling", "program": "our DFT code", "known_error": "We have no test on such magnets, and in our tests on four magnetic dioxides of actinides HSE06 missed the measured gap by 0.3 eV on average."}, "notes": ["The least direct gap is taken within one spin.", "With americium this gap may depend on the code: in our one test, of its diiodide, VASP's was 0.4 eV narrower than our DFT code's.", "Spin–orbit coupling, which is left out, splits a partly filled f shell, and may change this gap markedly.", "The remaining notes are on the crystal's structure and ground state.", "Nearly all the compounds of Am from which the hull is built are copies of like elements' compounds, so a missing competing phase is likelier than usual.", "A partly filled 5f shell has several states in r²SCAN, and a calculation can end in one that is up to 0.1 eV per atom above the lowest, with another gap and another ranking of the magnetic orders. In our tests against measurement, r²SCAN bound trivalent americium too weakly, by about 0.8 eV for each Am atom, and tetravalent by 0.4. So it can make americium divalent where it really isn't.", "The ground state's moments on americium are the spins alone, without the orbital moments that spin–orbit coupling brings. In trivalent americium, the usual kind, the orbital moment cancels the spin, so americium may really have no moment.", "r²SCAN puts the filled 5f levels of americium too high and the empty ones too low, so the real gap may be much wider than r²SCAN's, as it was by 1.5 to 2 eV in our tests of three dioxides.", "r²SCAN+rVV10 can choose the wrong magnetic order, or give one to a crystal that really has none."], "caution": "The crystal's structure or ground state is in some doubt; see the notes after the results.", "structure": {"cell": {"a": 12.218}, "sites": [["Cs", "8c", 0.25, 0.25, 0.25], ["Na", "4a", 0, 0, 0], ["Am", "4b", 0.5, 0.5, 0.5], ["I", "24e", 0.2501, 0, 0]], "relaxed_in": "r²SCAN+rVV10", "starting_structure": "a guess, made by putting other elements into another crystal's structure, with its cell estimated from like compounds, by learned potentials and a fit to DFT's volumes"}, "values": {"band_gap_eV": 1.71, "gap_type": "indirect", "valence_top_at": "Γ", "conduction_bottom_at": "L", "least_direct_gap_eV": 1.81, "least_direct_gap_at": "L", "band_gap_with_spin_orbit_eV": null}, "ground_state": {"method": "r²SCAN+rVV10", "program": "our DFT code", "energy_above_hull_meV_per_atom": 21, "band_gap_eV": 0.2, "band_gap_with_spin_orbit_eV": 0.17, "magnetic_order": "ferromagnetic", "kind_of_order_is_decided_in_this_method": false}, "notes_on_the_results": {"notes": ["Both edges belong to the majority spin.", "HSE06 with spin–orbit coupling isn't set up here for magnets. The change that the coupling makes in r²SCAN+rVV10 would leave a gap of 1.68 eV, but what it does to this partly filled shell there needn't hold in HSE06.", "The remaining notes are on the crystal's structure and ground state.", "The magnetic order is undecided, since the lowest states are too close to rank with confidence. The spins lie 8.6 Å or more apart and hardly couple, so they would be paramagnetic at all but the lowest temperatures.", "A distortion to a lower symmetry strains the crystal by up to 1.6% and shifts atoms by up to 0.02 Å, which is averaged out in the structure that is given."]}, "run_times": {"this_property": ["Our DFT code, HSE06 single point with band energies, 2 runs (10 atoms, 16 k-points, bands at 2 k-points, spin-polarised): 2.1 to 3.6 min each on 16 vCPUs (Intel Xeon).", "Our DFT code, PBEsol+U single point, 2 runs (10 atoms, 9 k-points, spin-polarised): 13 s to 1.7 min each on 4 vCPUs (Intel Xeon).", "Our DFT code, PBEsol+U search for the lowest filling of the orbitals (10 atoms, 9 k-points, spin-polarised, light settings): 3.4 min on 4 vCPUs (Intel Xeon).", "Together these used 1.9 vCPU-hours."]}}